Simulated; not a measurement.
{"formula": "HfCu6Zn6", "space_group": "Immm", "property": "Bader charges", "method": {"name": "r²SCAN, with Bader's analysis of the density", "program": "our DFT code", "known_error": "In our tests on over 100 crystals, our DFT code's and VASP's mean charges of an element differed by 0.01 e in the median, and by about 0.3 e at most, in perchlorates, where our DFT code's match a calculation with all the electrons."}, "notes": ["Sites are numbered by element in the order of the structure's list, and are given only where an element's atoms differ by 0.05 e or more.", "A Bader charge is not an oxidation state: in a salt it's usually smaller, and in an alloy it also counts how the atoms share the space.", "Our own script averages the atoms' charges, and gives any maximum of the density on a bond between two like atoms of a non-metal or metalloid to those atoms.", "Electrons between the atoms, as in an electride, count as an atom's unless the density has a maximum there.", "The values leave out spin–orbit coupling."], "values": {"mean_charges_e": {"Hf": 1.63, "Cu": -0.28, "Zn": 0.01}, "charges_of_unlike_sites_e": {"Zn1": 0.03, "Zn2": 0.05, "Zn3": -0.06}, "mean_basin_volumes_Å3": {"Hf": 15.1, "Cu": 12.7, "Zn": 13.7}}, "structure": {"cell": {"a": 4.821, "b": 8.415, "c": 8.545}, "sites": [["Hf", "2a", 0, 0, 0], ["Cu", "4h", 0, 0.2807, 0.5], ["Cu", "8k", 0.25, 0.25, 0.25], ["Zn", "4g", 0, 0.3437, 0], ["Zn", "4i", 0, 0, 0.3481], ["Zn", "4j", 0.5, 0, 0.1988]], "relaxed_in": "r²SCAN", "starting_structure": "a calculated one from the Alexandria database"}, "ground_state": {"method": "r²SCAN", "program": "our DFT code", "energy_above_hull_meV_per_atom": 24, "magnetic_order": "none"}, "run_times": {"this_property": ["Our DFT code, r²SCAN single point with Bader charges (13 atoms, 500 k-points): 16 s on 16 vCPUs (AMD EPYC)."]}}